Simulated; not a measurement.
{"formula": "ZnV2O6", "space_group": "C2/m", "property": "point defect", "of": {"defect": "Li on Zn's site"}, "method": {"name": "HSE06 supercell at one k-point, with the atoms relaxed from where r²SCAN left them after a search in PBEsol, and corrected for its size", "program": "VASP 6.6.1, with our DFT code for the band gap and the permittivities, and pydefect 0.10.1 for the correction", "known_error": "Only two deep acceptors' levels were checked, which were 0.06 and 0.13 eV deeper than measured; those tests had no relaxation in the hybrid."}, "notes": ["Charges from +3 to −1 were calculated, in a supercell of 72 atoms whose images lie 9.6 Å apart. There, at one mean-value k-point, away from Γ, VASP relaxed 22 defect structures with PBEsol, and then, with r²SCAN, the best at each charge that the defect held. A relaxation stops, often at its first step in the second functional, once it is predicted to gain under 4 meV more in the first or 8 meV in the second, and that gain is counted. One that runs out of steps may have up to 50 meV left. The size correction (after Kumagai and Oba) uses a static permittivity of 10 to 27 by axis.", "Each charge's spin was chosen in PBEsol, at a k-point that splits degenerate levels, so a higher one may be the true one. Only the nearest neighbours are listed, so longer bonds may be left out.", "In such a compound of V, HSE06's gap may be too wide as well as too narrow, and the levels' depths err with it.", "The remaining notes are on the crystal's structure and ground state.", "A measured crystal that otherwise matches it is reported with a distortion to a lower symmetry, which the calculated one lacks.", "In our tests on thirteen oxides of pentavalent V, the gap in r²SCAN was from 13% narrower than the measured one to 30% wider, and more often wider."], "caution": "Some of these results are doubtful; see the notes after them.", "values": {"host_band_gap_eV": 3.99, "stable_charges": [3, -1], "transition_levels": [{"charges": "+3/-1", "above_valence_band_eV": 1.34, "below_conduction_band_eV": 2.65}]}, "structure": {"cell": {"a": 9.265, "b": 3.478, "c": 6.632, "beta": 110.34}, "sites": [["Zn", "2a", 0, 0, 0], ["V", "4i", 0.1958, 0, 0.6607], ["O", "4i", 0.0379, 0, 0.7276], ["O", "4i", 0.3059, 0, 0.4325], ["O", "4i", 0.3458, 0, 0.8888]], "relaxed_in": "r²SCAN", "starting_structure": "a calculated one from the Materials Project"}, "ground_state": {"method": "r²SCAN", "program": "our DFT code", "energy_above_hull_meV_per_atom": 4, "magnetic_order": "none"}, "repeats": [{"of": "the study of a defect in HSE06", "report": ["Our DFT code repeated one HSE06 run for each charge that counts, on the structure that was picked from VASP's runs, with its own PAW files. Counting from the valence-band top, it has (+3/−1) at 1.38 eV (1.34 eV). VASP's values are in brackets. The relaxations, the gap, the step from the supercell's k-point to the true valence-band top and the permittivity weren't repeated. Our DFT code's orbitals weren't examined, so VASP's runs decide which states count."], "run_times": {"this_calculation": ["Our DFT code, HSE06 single point, 6 runs (72 atoms, 1 k-point): from 44 s (charged cell) to 2.3 min (spin-polarised, charged cell) on 16 vCPUs (AMD EPYC), summing to 8.5 min.", "pydefect, finite-size charge corrections, 4 runs: 2 to 3 s each on 4 vCPUs (AMD EPYC), summing to 11 s.", "Our DFT code, r²SCAN single point with band energies (9 atoms, 240 k-points, bands at 26 k-points): 12 s on 4 vCPUs (AMD EPYC).", "Together these used 2.3 vCPU-hours."]}}], "notes_on_the_results": {"notes": ["VASP then relaxed the perfect cell and five of the defect's structures in HSE06, on the same lattice. The perfect cell's atoms moved by up to 0.04 Å, which gained 0.35 eV, and the defect's structures were given the same moves beforehand. The valence-band top is the perfect cell's highest level, moved by r²SCAN's step from its k-point to the true top. The gap of 3.99 eV is HSE06's by our DFT code on r²SCAN's structure, plus the 0.17 eV by which relaxing widened it at the cell's k-point.", "With r²SCAN, VASP also ran the states that are stable or nearly so in a larger supercell, of 144 atoms whose images lie 12.6 Å apart, but not every run there finished and came to rest. So they all keep the first cell's energies.", "As the Fermi level rises through the gap, the defect's charge goes from +3 to −1. (+3/−1) lies 1.34 eV above the valence-band top and 2.65 eV below the conduction-band bottom. It takes more than one electron at once (negative U), and there the charge +2 lies 0.47 eV higher, +1 lies 1.34 eV higher and 0 lies 0.86 eV higher.", "Counting from the valence-band top, the study from r²SCAN's energies, in HSE06's gap of 3.82 eV on r²SCAN's structure, has (+3/−1) at 1.18 eV.", "At a charge of −1, it has 6 O at 2.00 to 2.37 Å, where Zn had 6 O at 1.97 to 2.21 Å. At a charge of +3, with two unpaired electrons and 95% of the atoms' spin on two O, it has 5 O at 1.92 to 2.28 Å, where Zn had 6 O at 1.97 to 2.21 Å (of which 1 O is now 2.54 Å away), and lies 0.6 Å off the site, and one O atom has moved 1.5 Å off its site.", "The defect's own relaxation in HSE06 gained 0.12 eV at +3, 0.08 eV at +2, 0.08 eV at +1, 0.05 eV at 0 and 0.02 eV at −1."]}, "run_times": {"this_property": ["Our DFT code, r²SCAN single point (9 atoms, 108 k-points): 6 s on 4 vCPUs (AMD EPYC).", "Our DFT code, HSE06 single point with band energies (9 atoms, 108 k-points, bands at 6 k-points): 59 s on 16 vCPUs (AMD EPYC).", "Our DFT code, r²SCAN single point with band energies (9 atoms, 240 k-points, bands at 4 k-points): 9 s on 4 vCPUs (AMD EPYC).", "Our DFT code, r²SCAN DFPT Γ-point phonons, permittivity and Born charges with their ground state (9 atoms, 144 k-points, further k-points of its own for the field's response): 16 s on 16 vCPUs (AMD EPYC).", "pydefect, finite-size charge corrections, 37 runs: 1 to 4 s each on 4 vCPUs, summing to 84 s.", "Its runs, timed or not, include those on the perfect crystal, and the semilocal search for the defect's structures."]}}